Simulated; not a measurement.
{"formula": "ErCuAs2", "space_group": "P4/nmm", "property": "Bader charges", "method": {"name": "r²SCAN, with Bader's analysis of the density", "program": "our DFT code", "known_error": "In our tests on ten compounds of lanthanides with 4f in the core, our DFT code's charge on the lanthanide was 0.03 to 0.08 e higher than VASP's, and no other element's differed by more."}, "notes": ["Sites are numbered by element in the order of the structure's list, and are given only where an element's atoms differ by 0.05 e or more.", "A Bader charge is not an oxidation state: in a salt it's usually smaller, and in an alloy it also counts how the atoms share the space.", "Our own script averages the atoms' charges, and gives any maximum of the density on a bond between two like atoms of a non-metal or metalloid to those atoms.", "Electrons between the atoms, as in an electride, count as an atom's unless the density has a maximum there.", "The remaining notes are on the crystal's structure and ground state.", "Er is calculated as trivalent, with its 4f electrons held in the core, so their moment and levels are left out. Its PAW file is pslibrary's, regenerated with an added f projector that was set by agreement with VASP."], "values": {"mean_charges_e": {"Er": 1.69, "Cu": 0.11, "As": -0.9}, "charges_of_unlike_sites_e": {"As1": -0.64, "As2": -1.16}, "mean_basin_volumes_Å3": {"Er": 15.2, "Cu": 12.8, "As": 22.5}}, "structure": {"origin_choice": 2, "cell": {"a": 3.857, "c": 9.806}, "sites": [["Er", "2c", 0.25, 0.25, 0.2647], ["Cu", "2a", 0.75, 0.25, 0], ["As", "2b", 0.75, 0.25, 0.5], ["As", "2c", 0.25, 0.25, 0.8394]], "relaxed_in": "r²SCAN", "starting_structure": "a measured one from the Crystallography Open Database"}, "ground_state": {"method": "r²SCAN", "program": "our DFT code", "energy_above_hull_meV_per_atom": 0, "magnetic_order_without_4f_moments": "none"}, "run_times": {"this_property": ["Our DFT code, r²SCAN single point with Bader charges (8 atoms, 588 k-points): 41 s on 4 vCPUs (AMD EPYC)."]}}